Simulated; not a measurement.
{"formula": "Tl3CuNb2Se12", "space_group": "P2_1/c", "property": "a calculation that gave no result", "of": "the gap in a hybrid made for molecules, with unscreened exchange at long range", "method": {"name": "a long-range corrected hybrid, starting from the crystal as relaxed in r²SCAN+rVV10", "program": "The DFT code and perhaps", "settings": {"hybrid": "LC-wPBE"}, "in_general": "CAM-B3LYP (Yanai et al., 2004) and LC-ωPBE (Vydrov and Scuseria, 2006) lack a crystal's screening. Spin–orbit coupling and zero-point motion are left out. Allowing for those, in our tests CAM-B3LYP's gaps were 1 to 3 eV too wide in semiconductors and main-group oxides, and LC-ωPBE's 4 to 5, reaching 5 and 7 with partly filled d shells. CAM-B3LYP was within about 1 eV in alkali halides and alkaline-earth fluorides. The DFT code gives the levels and the moments. Our own scripts find the band edges, taking levels between the k-mesh's points from a like hybrid of shorter range."}, "notes": ["Its times may leave out other runs that it had begun."], "structure": {"cell": {"a": 9.583, "b": 13.257, "c": 16.919, "beta": 117.73}, "sites": [["Tl", "4e", 0.1108, 0.0908, 0.2341], ["Tl", "4e", 0.2436, 0.5778, 0.9962], ["Tl", "4e", 0.3287, 0.1175, 0.8513], ["Cu", "4e", 0.1073, 0.188, 0.4279], ["Nb", "4e", 0.216, 0.7251, 0.2212], ["Nb", "4e", 0.4083, 0.2235, 0.5839], ["Se", "4e", 0.0032, 0.6407, 0.6309], ["Se", "4e", 0.0007, 0.1116, 0.0167], ["Se", "4e", 0.0615, 0.7059, 0.7992], ["Se", "4e", 0.0824, 0.564, 0.1585], ["Se", "4e", 0.1276, 0.2285, 0.573], ["Se", "4e", 0.3325, 0.7209, 0.6189], ["Se", "4e", 0.3512, 0.6587, 0.3947], ["Se", "4e", 0.3626, 0.6019, 0.8239], ["Se", "4e", 0.3606, 0.158, 0.4379], ["Se", "4e", 0.394, 0.0834, 0.0632], ["Se", "4e", 0.3895, 0.0662, 0.6698], ["Se", "4e", 0.4964, 0.6784, 0.2456]], "relaxed_in": "r²SCAN+rVV10", "starting_structure": "a measured one from the Crystallography Open Database"}, "notes_on_the_results": {"notes": ["The run of LC-ωPBE didn't finish."]}, "run_times": {"this_calculation": ["LC-ωPBE single point (72 atoms, 2 k-points): 1.9 h on 32 vCPUs (Intel Xeon).", "The DFT code, double-range-separated hybrid single point with band energies, unfinished (72 atoms, 2 k-points, bands at 3 k-points): 19 h on 32 vCPUs (Intel Xeon).", "Together these used 661 vCPU-hours."]}}